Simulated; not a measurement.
{"formula": "Na2NdYSe4", "space_group": "P2/m", "property": "effective masses", "method": {"name": "r²SCAN+rVV10 without spin–orbit coupling or phonons, as the bare bands' conductivity masses, averaged over each edge's carriers at 300 K", "program": "Our DFT code and BoltzTraP2 26.3.1", "known_error": "We have no test with 4f electrons in the core, and in our tests against HSE06 with spin–orbit coupling, r²SCAN's mean masses were 8% off for the electrons of 12 semiconductors and 13% off for the holes of nine, which were mostly too light."}, "notes": ["A carrier's mass is the harmonic mean over directions.", "The distance to the next band is the least at one k-point, among the states within 0.1 eV of the edge.", "Real 4f levels, which are left out, can lie within the gap, and then take the place of a band edge.", "Coordinates of k are in the reciprocal axes of the conventional cell.", "The remaining notes are on the crystal's structure and ground state.", "Nd is calculated as trivalent, with its 4f electrons held in the core, so their moment and levels are left out. Its PAW file is pslibrary's, regenerated with an added f projector that was set by agreement with VASP.", "The gap in r²SCAN+rVV10 is usually too narrow, but the 4f levels that are left out, above all Pr's and Tb's, can really lie inside a wide gap, and make the real one narrower still."], "structure": {"cell": {"a": 7.243, "b": 4.181, "c": 7.287, "beta": 109.34}, "sites": [["Na", "1a", 0, 0, 0], ["Na", "1e", 0.5, 0.5, 0], ["Nd", "1f", 0, 0.5, 0.5], ["Y", "1g", 0.5, 0, 0.5], ["Se", "2m", 0.2533, 0, 0.7386], ["Se", "2n", 0.2619, 0.5, 0.2651]], "relaxed_in": "r²SCAN+rVV10", "starting_structure": "a calculated one from the Alexandria database"}, "values": {"electron_mass_mₑ": 0.54, "electron_masses_by_direction_mₑ": {"along b": 0.46, "at 3° from a": 0.5, "at 3° from the normal to the ab plane": 0.7}, "electron_density_of_states_mass_mₑ": 0.97, "effective_density_of_conduction_states_at_300_K_per_cm3": 2.4e+19, "conduction_bottom_at": "zone-boundary point k = (0.5, 0.5, −0.5)", "distance_to_the_next_conduction_band_eV": 0.03, "hole_mass_mₑ": 1.0, "hole_masses_by_direction_mₑ": {"at 2° from a": 0.88, "along b": 0.89, "at 2° from the normal to the ab plane": 1.3}, "hole_density_of_states_mass_mₑ": 1.8, "effective_density_of_valence_states_at_300_K_per_cm3": 6e+19, "valence_top_at": "Γ", "distance_to_the_next_valence_band_eV": 0.0}, "ground_state": {"method": "r²SCAN+rVV10", "program": "our DFT code", "energy_above_hull_meV_per_atom": 4, "magnetic_order_without_4f_moments": "none"}, "notes_on_the_results": {"notes": ["The conduction band comes within 0.02 eV of its bottom at Γ too."]}, "run_times": {"this_property": ["Our DFT code, r²SCAN+rVV10 single point with band energies (8 atoms, 48 k-points, bands at 78 k-points): 21 s on 4 vCPUs (Intel Xeon).", "Our DFT code, r²SCAN+rVV10 single point with band energies, 4 runs (8 atoms, 48 k-points): from 9 s (bands at 291 k-points) to 28 s (bands at 320 k-points) on 16 vCPUs (Intel Xeon), summing to 63 s.", "BoltzTraP2, band interpolation and Boltzmann transport (8 atoms, 5 bands, 596 irreducible k-points): 4 s on 4 vCPUs (AMD EPYC).", "Together these used 18 vCPU-minutes."]}}